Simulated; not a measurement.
{"what": "Modifying a surface, as before an etch: O replaced by S, on bare amorphous Al₂O₃", "coverage": "11 exchanges in the cell, which is 9.9 per nm²", "series": "The coverage changes, through 1, 3, 6, 8, 11 and 16 in the cell.", "method": "Plane-wave PAW DFT in our DFT code, with a smooth cutoff centred on 570 eV, a Γ-centred 2×2 mesh, a dipole correction, and Gaussian smearing of 0.02 eV, extrapolated to zero. Slabs and gases were relaxed in r²SCAN+rVV10. RPBE, rev-vdW-DF2 and HSE06 are single points on the r²SCAN+rVV10 structures and lattice, and of those only rev-vdW-DF2 has dispersion. The cell keeps the untreated lattice, so a modified layer can be strained. Energies have no zero-point, thermal or spin–orbit terms, and none is a barrier. Each slab's energy had a search for lower electronic states, spin-polarised ones included (a lighter one in HSE06). Each gas is the lowest of a few shapes, in each functional's own lowest spin, which needn't be the measured ground state.", "starting_surface": "Al₃₆H₆O₅₇, over 110.9 Å². The slab was cut from a glass that the learned potential PET-MAD-S 1.6 quenched from the melt, and that r²SCAN+rVV10 relaxed to zero stress. Its lower part is held, and carries three split water molecules. That potential placed the water, and annealed the slab, and r²SCAN+rVV10 then chose among several forms. This is one patch of 1.1 nm² of one glass, whose sites differ from each other and from other patches'.", "search": "Basin hopping with short anneals, on the learned potentials PET-MAD-XS and PET-MAD-S (1.6), which have no spin, tried 10,901 structures, with the added atoms on the surface, in its bonds and beneath it. From the lowest, 200 more were tried on another learned potential. The lowest structures at a neighbouring coverage (after a further search) were also tried here, first on a learned potential. The structure shown was missed by this coverage's own search, and found by a further search from a neighbouring coverage's lowest. The surface's own atoms could move, but none was added or lost beyond the exchange, which fixes only the net composition. A structure didn't count if a molecule had come off, if two like added atoms had bonded, if one lay among the held atoms, or if it stood over 6 Å above the starting top. DFT calculated 21 of them and relaxed 15, with PET-MAD-S choosing the optimiser's steps. The lowest in this cell needn't be the real surface's form, nor one that it can reach.", "known_errors": "This surface's values haven't been checked against measurements. On elemental metals, r²SCAN+rVV10 overbound 14 measured adatoms by a mean 12% of their bonds (0.41 eV), and RPBE erred by 5%. Against nine measured enthalpies of reactions among main-group gases, the bare electronic energies were off by a mean 2% (0.16 eV) in r²SCAN+rVV10, 8% in RPBE, 5% in rev-vdW-DF2 and 2% in HSE06. Against four of tungsten's fluorides, which also lack spin–orbit coupling, r²SCAN+rVV10 overbound by a mean 7% (0.9 eV). Removal energies haven't been checked against measurements, and aren't etch rates. They can jump by several eV between coverages, with how well the hole heals. Of about 1,600 whose remaining atoms another calculation also reached, a fifth were over 10% lower with the rest in its lowest known form. RPBE's removal energies can be far below the others'. In one test each on Si, TiN and HfO₂, relaxing the slabs in RPBE at its own volume raised them by 1, 5 and 19% (up to 0.65 eV), which closed under a fifth of that difference. A second search, twice as hard and from another seed, ended over 0.05 eV a cell above or below the first in 3 of 78 plain overlayers, and in 33 of 76 rebuilt layers. Those 33 differed by a median 3% of the mean reaction energy (0.04 eV), and four by over 10%. On the same structures and one k-point, VASP differed from our DFT code by a mean 0.7% in both 173 reaction energies (0.01 eV) and 100 removal energies (0.03 eV). Lower structures can still have been missed. A rebuilt layer's shift of levels depends on the structure that its search ended in, which all the methods share. In 76 such layers a second search moved it by a mean 22% (0.24 eV) in r²SCAN+rVV10, and by up to 2 eV, with a change of sign. It moved 78 plain overlayers' shifts by a mean 4%, and seven of those by 0.05 to 0.5 eV.", "doubts": ["Some of these results are doubtful; see the notes after them."], "lowest_structure_in_r²SCAN+rVV10": "Back bonds broken in the cell, besides those of the atoms that were exchanged: 7. Added atoms that lie beneath a neighbour: 5. Atoms other than H, N, O, S and halogens that lie over 1.2 Å from the starting places that they best match: 8 Al (up to 3.5 Å; 4 lifted by over 1.5 Å, and at most 2.1). With so many moved, another matching of the atoms could give far fewer broken and new bonds. New bonds among the surface's own atoms: 8 Al–O.", "reaction_energies_eV (negative is downhill)": [{"reaction": "O(surface) + H₂S(g) → S(surface) + H₂O(g)", "mean_from_the_starting_surface": {"r²SCAN+rVV10": 0.73, "RPBE": 0.58, "rev-vdW-DF2": 0.65, "HSE06": 0.65}, "methods_on_its_sign": "they agree", "mean_from_8_to_11_in_the_cell": {"r²SCAN+rVV10": 0.93, "RPBE": 0.6, "rev-vdW-DF2": 0.75, "HSE06": 0.85}}, {"reaction": "O(surface) + 1/2 S₂(g) → S(surface) + 1/2 O₂(g)", "mean_from_the_starting_surface": {"r²SCAN+rVV10": 2.39, "RPBE": 2.17, "rev-vdW-DF2": 2.3, "HSE06": 2.33}, "methods_on_its_sign": "they agree"}], "the_modified_layer": {"about": "All in r²SCAN+rVV10, as means over each group. For the surface's own atoms, two numbers are the values before and after the modification. Bonds are judged by distance. A back bond joins two of the starting surface's atoms, other than H and terminal groups, and counts as broken once it's 25% longer or another atom has gone into it. ICOHP (more negative for a stronger covalent bond, and not a bond energy) and the bond order ICOBI come from our DFT code's own, still provisional projection, and compare only between bonds of the same elements. Bader's charges are left out where their basins are in doubt. Löwdin's depend on the projection, and show only trends.", "added_atoms": [{"atoms": "4 S, bonded to 3 Al, with at least one of those over 0.6 Å above it", "height_over_those_Å": 0.25, "Bader_charge_e": -1.58, "Löwdin_charge_e": -0.35, "S–Al": {"length_Å": 2.338, "range_Å": [2.2, 2.56], "ICOHP_eV": -4.75, "ICOBI": 0.63}}, {"atoms": "4 S, bonded to 2 Al", "height_over_those_Å": 1.21, "Bader_charge_e": -1.53, "Löwdin_charge_e": -0.4, "S–Al": {"length_Å": 2.183, "range_Å": [2.17, 2.22], "ICOHP_eV": -6.76, "ICOBI": 0.95}}, {"atoms": "2 S, bonded to 3 Al", "height_over_those_Å": 0.86, "Bader_charge_e": -1.59, "Löwdin_charge_e": -0.34, "S–Al": {"length_Å": 2.299, "range_Å": [2.25, 2.35], "ICOHP_eV": -5.07, "ICOBI": 0.68}}, {"atoms": "1 S, bonded to 4 Al, with at least one of those over 0.6 Å above it", "height_over_those_Å": -0.55, "Bader_charge_e": -1.61, "Löwdin_charge_e": -0.38, "S–Al": {"length_Å": 2.428, "range_Å": [2.22, 2.65], "ICOHP_eV": -3.99, "ICOBI": 0.47}}], "lowest_and_highest_added_atom_over_the_starting_top_Å": [-3.14, 1.81], "mean_distance_to_the_nearest_like_added_atom_Å": {"S": 3.45}, "the_surface's_atoms": [{"atoms": "6 Al, bonded to 1 S of the added atoms", "rise_Å": -0.32, "Bader_charge_e": [2.58, 2.55], "change_of_Löwdin_charge_e": -0.18, "back_bonds_an_atom": {"before": 4.3, "kept": 2.8, "broken": 0.3, "lost_in_the_exchange": 1.2, "new": {"O": 0.8}}, "kept_back_bonds": {"to": "O", "length_Å": [1.82, 1.865], "ICOHP_eV": [-5.69, -5.23], "ICOBI": [0.518, 0.487]}}, {"atoms": "3 Al, bonded to 2 S of the added atoms", "rise_Å": -0.05, "Bader_charge_e": [2.58, 2.51], "change_of_Löwdin_charge_e": -0.31, "back_bonds_an_atom": {"before": 4.3, "kept": 2.3, "broken": 0.3, "lost_in_the_exchange": 1.7, "new": {"O": 0.3}}, "kept_back_bonds": {"to": "O", "length_Å": [1.8, 1.835], "ICOHP_eV": [-5.7, -5.29], "ICOBI": [0.517, 0.498]}}, {"atoms": "2 Al, bonded to 3 S of the added atoms", "rise_Å": 0.87, "Bader_charge_e": [2.55, 2.42], "change_of_Löwdin_charge_e": -0.58, "back_bonds_an_atom": {"before": 3.5, "kept": 0.5, "broken": 0.5, "lost_in_the_exchange": 2.5, "new": {"O": 0.5}}, "kept_back_bonds": {"to": "O", "length_Å": [1.765, 1.825], "ICOHP_eV": [-5.41, -5.14], "ICOBI": [0.511, 0.509]}}, {"atoms": "4 lifted Al, bonded to 3 S of the added atoms", "rise_Å": 1.76, "Bader_charge_e": [2.58, 2.43], "change_of_Löwdin_charge_e": -0.51, "back_bonds_an_atom": {"before": 4.2, "kept": 1.0, "broken": 0.8, "lost_in_the_exchange": 2.5, "new": {"O": 0.2}}, "kept_back_bonds": {"to": "O", "length_Å": [1.865, 1.845], "ICOHP_eV": [-4.99, -4.69], "ICOBI": [0.467, 0.458]}}], "broken_back_bonds_in_the_cell": 7}, "levels_eV": {"about": "The edges are the highest filled and lowest empty levels on the mesh, from the vacuum over the top face. The whole slab's are often states of its untreated back, so the upper half's take only levels with a third or more of their weight above about the starting slab's middle, and can jump by 1 eV or more as a level crosses that share. They are a thin slab's, which may be surface states, and aren't the bulk's ionisation energy or electron affinity.", "edges": {"r²SCAN+rVV10": {"before": {"whole_slab": [-7.21, -2.87], "upper_half": [-7.21, -2.87]}, "after": {"whole_slab": [-6.97, -4.67], "upper_half": [-6.97, -4.67]}}, "HSE06": {"before": {"whole_slab": [-8.04, -2.64], "upper_half": [-8.04, -2.64]}, "after": {"whole_slab": [-7.43, -4.46], "upper_half": [-7.43, -4.46]}}}, "rise_of_the_vacuum_level_over_the_held_atoms'_potential": {"r²SCAN+rVV10": 1.9, "RPBE": 1.84, "rev-vdW-DF2": 1.73, "HSE06": 1.9}}, "other_structures": {"others_that_r²SCAN+rVV10_relaxed_to_within_0.01_to_0.2_eV_a_cell": 2, "some_with_other_sites_or_bonds (which needn't be the next lowest)": [{"r²SCAN+rVV10_energy_above_this_one_eV_a_cell": 0.11, "added_atoms": "6 S bonded to 3 Al, with at least one of those over 0.6 Å above it; 4 S bonded to 2 Al; 1 S bonded to 3 Al. Broken bonds of the surface's own: 7. New ones: 9."}, {"r²SCAN+rVV10_energy_above_this_one_eV_a_cell": 0.58, "added_atoms": "5 S bonded to 2 Al; 4 S bonded to 3 Al; 1 S bonded to 2 Al, with at least one of those over 0.6 Å above it; 1 S bonded to 4 Al, with at least one of those over 0.6 Å above it. Broken bonds of the surface's own: 8. New ones: 9."}]}, "structure": {"about": "Relaxed in r²SCAN+rVV10, in Cartesian Å, and without its 35 deepest atoms.", "cell": [[10.363, 0.0, 0.0], [-0.074, 10.699, 0.0], [0.0, 0.0, 30.0]], "added": ["S 5.17 6.36 13.91", "S 1.44 5.87 13.83", "S 6.80 3.20 13.48", "S 7.87 10.28 13.12", "S 8.51 6.77 12.57", "S 3.28 3.48 12.08", "S 0.73 8.50 11.42", "S 9.63 2.21 11.33", "S 5.50 8.49 10.93", "S 1.68 2.89 9.11", "S 4.99 3.28 8.96"], "others": ["Al 3.39 5.71 12.84", "Al 6.73 5.41 12.72", "Al 7.58 1.51 12.17", "Al 0.30 6.34 12.04", "Al 8.93 8.92 11.78", "Al 5.44 3.29 11.57", "O 6.09 1.64 11.08", "O 6.32 4.81 11.07", "O 3.22 6.21 11.07", "O 0.51 5.17 10.66", "Al 2.29 4.79 10.36", "O 8.58 9.09 9.94", "Al 4.08 7.17 9.85", "Al 0.34 1.24 9.67", "Al 9.93 3.98 9.63", "Al 7.17 8.05 9.59", "Al 5.45 1.19 9.51", "O 1.09 10.40 9.37", "Al 6.79 4.95 9.35", "O 7.92 6.43 9.29", "O 8.12 3.62 9.13", "Al 10.17 9.03 9.08", "O 2.92 8.29 8.81", "O 5.26 6.06 8.75", "O 2.63 5.65 8.70", "O 4.36 10.68 8.61", "O 6.88 0.73 8.55", "Al 2.65 10.06 8.53", "O 0.12 7.35 8.49", "O 9.65 1.31 8.23", "Al 8.04 2.06 8.15", "Al 1.82 7.09 8.06", "O 6.42 8.45 7.99", "O 10.11 4.76 7.93", "Al 9.01 6.19 7.84", "Al 5.94 10.13 7.68", "Al 4.01 4.95 7.60", "O 9.97 9.60 7.25", "Al 5.88 6.84 7.18", "O 7.27 5.50 7.12", "O 1.94 10.63 6.96", "Al 0.95 4.02 6.78", "Al 0.23 0.58 6.74", "O 4.10 6.63 6.67", "O 2.73 4.05 6.62", "O 7.60 2.53 6.50", "O 9.01 7.10 6.36", "O 1.59 7.61 6.33", "O 0.80 2.33 6.24", "O 5.13 4.17 6.17", "Al 10.31 8.27 6.16", "Al 6.88 4.15 6.11", "O 5.97 10.43 5.97"]}, "notes_on_the_results": {"doubts": ["An added atom is bonded to a held one, so the slab is thin for this layer."]}, "run_times": ["r²SCAN+rVV10 relaxation of the starting surface in our DFT code, with other functionals' single points (99 atoms): 1,185 s on 16 vCPUs (Intel Xeon).", "r²SCAN+rVV10 relaxations of a gas in our DFT code, with other functionals' single points, 4 runs (2 to 3 atoms): 143 to 800 s each on 8 vCPUs (AMD EPYC).", "relaxations with the treatment undone, on the learned potential PET-MAD-S (1.6): 106 s on 16 vCPUs (Intel Xeon Platinum 8488C).", "HSE06 single points in our DFT code, from r²SCAN+rVV10's states (99 atoms): 407 s on 32 vCPUs (Intel Xeon).", "basin hopping on the learned potentials PET-MAD-XS and PET-MAD-S (1.6), 3 runs (99 atoms): 1,959 to 4,026 s each on 16 vCPUs (AMD EPYC, Intel Xeon).", "random changes to structures, with no calculation: 6 s on 4 vCPUs (AMD EPYC).", "relaxations with a learned potential, and not DFT, 2 runs (99 atoms): 3 to 9 s each on one shared H100.", "r²SCAN+rVV10 relaxations of a coverage's candidates in our DFT code, with other functionals' single points, 2 runs (99 atoms): 834 to 1,892 s each on 16 vCPUs (AMD EPYC 9755, Intel Xeon).", "HSE06 single points in our DFT code, from r²SCAN+rVV10's states (99 atoms): 29 s on one H100."]}